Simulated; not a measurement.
{"formula": "V5Se4", "space_group": "C2/m", "property": "a calculation that gave no result", "of": {"calculation": "a search for hops corrected by DFT", "settings": {"ion": "Se", "by": "vacancy", "directions": 1}}, "method": {"name": "a search for hops corrected by DFT, for the crystal as relaxed in r²SCAN", "program": "UPET 0.3.1, and the DFT code"}, "notes": ["The remaining notes are on the crystal's structure and ground state.", "r²SCAN can give a metal moments that are too large, or that the real one lacks, and can choose the wrong order.", "r²SCAN's large moments on V made several metals' volumes over 5% too large in our tests."], "caution": "The crystal's structure or ground state is in some doubt; see the notes after the results.", "structure": {"cell": {"a": 12.832, "b": 3.817, "c": 9.035, "beta": 131.63}, "sites": [["V", "2a", 0, 0, 0], ["V", "4i", 0.3078, 0, 0.6912], ["V", "4i", 0.4053, 0, 0.0727], ["Se", "4i", 0.0652, 0, 0.339], ["Se", "4i", 0.2628, 0, 0.1903]], "relaxed_in": "r²SCAN", "starting_structure": "a calculated one from the Materials Project"}, "ground_state": {"method": "r²SCAN", "program": "dft", "energy_above_hull_meV_per_atom": 63, "magnetic_order": "antiferromagnetic"}, "notes_on_the_results": {"notes": ["No barrier is given for Se by vacancies, since DFT didn't settle the saddle in 10 steps from the learned potential's structure. The search ran in the learned potential PET-OMat, in a supercell of 54 atoms that repeats every 9.0 Å, with the crystal's lattice held. The vacancy is neutral, since the crystal is a metal. As the potential relaxes it in this supercell, without DFT, the vacancy is lowest at Se2. It is 0.06 eV higher at Se1. In r²SCAN, Se2 is the lowest, and Se1 is 0.10 eV higher. Energies are counted from the vacancy's lowest form, and the potential's values, in the same supercell, are in brackets. Those values and all of the potential's other figures below come from structures that the potential relaxed and DFT didn't. The vacancy's hop calculated in r²SCAN is one from Se1 to Se1, of 3.82 Å along b, with its saddle at 2.97 eV (1.65). DFT's steps broke off before they had settled the saddle at 2.97 eV, so that energy is only the last step's, and is no result. The potential's own energies, on structures that it relaxed and DFT didn't, give 1.65 eV in this supercell. Taken as they stand, DFT's give a path along b at 2.97 eV. That figure comes from a run that broke down, so it is no result. In the supercell the potential has 1.65 eV for the saddle that limits its own easiest path, and on the same structures, with no atom moved, a second potential, MACE-MPA-0, has 1.41 eV.", "The remaining notes are on the crystal's structure and ground state.", "The crystal's relaxation began in space group I4/m with 9 atoms in the primitive cell, and didn't keep that symmetry.", "The ground state's bands, in r²SCAN, touch or overlap only slightly, and that functional can close a real gap."]}, "run_times": {"this_calculation": ["The learned potential PET-OMat, relaxations and nudged elastic bands for a vacancy's hops, then single points of the smaller cell in MACE-MPA-0 (53 atoms, at least 8 paths, minima and saddles relaxed again with 323 atoms): 4.6 min on 16 vCPUs (AMD EPYC).", "The learned potential PET-OMat, finite-difference Hessian to precondition DFT's steps, 3 runs (53 atoms): 37 to 41 s each on 4 vCPUs (AMD EPYC), summing to 2.0 min.", "r²SCAN single point, 21 runs (53 atoms, 60 k-points, spin-polarised): 2.1 to 5.1 min each on 16 vCPUs (AMD EPYC), summing to 76 min.", "Together these used 22 vCPU-hours."]}}